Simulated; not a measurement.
{"formula": "C8H16O6S4Sn", "space_group": "C2/c", "property": "Bader charges", "method": {"name": "r²SCAN+rVV10, with Bader's analysis of the density", "program": "our DFT code", "known_error": "In our tests on over 100 crystals, our DFT code's and VASP's mean charges of an element differed by 0.01 e in the median, and by about 0.3 e at most, in perchlorates, where our DFT code's match a calculation with all the electrons."}, "notes": ["Sites are numbered by element in the order of the structure's list, and are given only where an element's atoms differ by 0.05 e or more.", "A Bader charge is not an oxidation state: in a salt it's usually smaller, and in an alloy it also counts how the atoms share the space.", "Our own script averages the atoms' charges, and gives any maximum of the density on a bond between two like atoms of a non-metal or metalloid to those atoms.", "The values leave out spin–orbit coupling.", "The remaining notes are on the crystal's structure and ground state.", "In a crystal of molecules, the gap in r²SCAN+rVV10 was typically 35 to 45% narrower than by G₀W₀ in our tests."], "values": {"mean_charges_e": {"Sn": 2.22, "H": 0.11, "C": 0.29, "O": -1.27, "S": 0.34}, "charges_of_unlike_sites_e": {"H1": 0.09, "H2": 0.12, "H3": 0.08, "H4": 0.14, "H5": 0.09, "H6": 0.1, "H7": 0.13, "H8": 0.1, "C1": 1.73, "C2": -0.14, "C3": -0.21, "C4": -0.22, "O1": -1.25, "O2": -1.25, "O3": -1.32, "S1": -0.48, "S2": 1.17}, "mean_basin_volumes_Å3": {"Sn": 11.8, "H": 5.9, "C": 9.2, "O": 16.6, "S": 23.0}}, "structure": {"cell": {"a": 13.335, "b": 8.088, "c": 14.622, "beta": 106.19}, "sites": [["Sn", "4e", 0, 0.1978, 0.25], ["H", "8f", 0.0997, 0.1525, 0.5342], ["H", "8f", 0.0969, 0.4202, 0.7563], ["H", "8f", 0.13, 0.2186, 0.7211], ["H", "8f", 0.1363, 0.3984, 0.6496], ["H", "8f", 0.1468, 0.2022, 0.0543], ["H", "8f", 0.198, 0.1468, 0.4743], ["H", "8f", 0.2219, 0.3719, 0.9275], ["H", "8f", 0.2551, 0.3305, 0.1137], ["C", "8f", 0.0934, 0.3495, 0.4362], ["C", "8f", 0.1148, 0.1687, 0.4651], ["C", "8f", 0.1458, 0.3509, 0.7213], ["C", "8f", 0.2262, 0.204, 0.1014], ["O", "8f", 0.0375, 0.3861, 0.3508], ["O", "8f", 0.1333, 0.4553, 0.4955], ["O", "8f", 0.1615, 0.2425, 0.2548], ["S", "8f", 0.0413, 0.0101, 0.3853], ["S", "8f", 0.2227, 0.1149, 0.2117]], "relaxed_in": "r²SCAN+rVV10", "starting_structure": "a measured one from the Crystallography Open Database"}, "ground_state": {"method": "r²SCAN+rVV10", "program": "our DFT code", "energy_above_hull_meV_per_atom": 171, "magnetic_order": "none"}, "run_times": {"this_property": ["Our DFT code, r²SCAN+rVV10 single point with Bader charges (70 atoms, 64 k-points): 48 s on 16 vCPUs (Intel Xeon)."]}}